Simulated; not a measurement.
{"formula": "CoPt6Zn", "space_group": "P4/mmm", "property": "plasma frequency and Fermi velocity", "method": {"name": "r²SCAN", "program": "The DFT code and BoltzTraP2 26.3.1", "known_error": "In our tests on 28 metals, its plasma frequencies missed the measured ones by 13% in the median and were mostly too high, most of all in the magnets Fe and FeSn, at 1.7 and 2.6 times the measured."}, "notes": ["BoltzTraP2 interpolated the bands from 405 irreducible k-points. The sums over the Fermi surface are at 300 K, without spin–orbit coupling. The plasma frequency is Drude's, unscreened. All electrons are taken to have one mean free path λ, which isn't calculated. Correlations that make electrons heavier are left out.", "These are the figures of the magnetic order that is given, and can change much with that order.", "The remaining notes are on the crystal's structure and ground state.", "r²SCAN can give a metal moments that are too large, or that the real one lacks, and can choose the wrong order."], "caution": "The crystal's structure or ground state is in some doubt; see the notes after the results.", "values": {"plasma_frequency_eV": 5.83, "rms_fermi_velocity_1e5_m_per_s": 4.97, "resistivity_times_mean_free_path_1e-16_ohm_m2": 7.76, "lowest_plasma_frequency_eV": 5.36, "highest_plasma_frequency_eV": 6.05, "resistivity_times_mean_free_path_along_best_axis_1e-16_ohm_m2": 7.24, "resistivity_times_mean_free_path_along_worst_axis_1e-16_ohm_m2": 9.04, "spin_polarisation_of_current_percent": 20}, "structure": {"cell": {"a": 3.878, "c": 7.775}, "sites": [["Co", "1a", 0, 0, 0], ["Pt", "1c", 0.5, 0.5, 0], ["Pt", "1d", 0.5, 0.5, 0.5], ["Pt", "4i", 0, 0.5, 0.2468], ["Zn", "1b", 0, 0, 0.5]], "relaxed_in": "r²SCAN", "starting_structure": "a calculated one from the Alexandria database"}, "ground_state": {"method": "r²SCAN", "program": "dft", "energy_above_hull_meV_per_atom": 0, "magnetic_order": "ferromagnetic", "kind_of_order_is_decided_in_this_method": false}, "notes_on_the_results": {"notes": ["The plasma frequency is 6.05 eV in the ab plane and 5.36 along c, with a root mean square of 5.83.", "The resistivity times λ is 7.24 × 10⁻¹⁶ Ω m² in the ab plane and 9.04 along c, with a harmonic mean of 7.76.", "The mean plasma frequency is 4.51 eV for the majority spin and 3.69 eV for the minority spin, which add in squares. In these sums the two spins have 0.42 and 0.35 states per eV and atom, with root-mean-square velocities of 5.19 and 4.69 × 10⁵ m/s. With one relaxation time, the current's spin polarisation is 20%, in favour of the majority spin.", "The remaining notes are on the crystal's structure and ground state.", "The magnetic order is undecided, since the lowest states are too close to rank with confidence."]}, "run_times": {"this_property": ["r²SCAN single point with band energies, 5 runs (8 atoms, 784 k-points, spin-polarised): from 19 s (bands at 405 k-points) to 30 s (bands at 320 k-points) on 16 vCPUs (Intel Xeon), summing to 2.0 min.", "BoltzTraP2, band interpolation and Boltzmann transport, 3 runs (8 atoms, 15 bands): from 11 s (72 irreducible k-points) to 17 s (405 irreducible k-points) on 4 vCPUs (AMD EPYC), summing to 43 s.", "Together these used 36 vCPU-minutes."]}}